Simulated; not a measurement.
{"material": "KTa₀.₅Nb₀.₅O₃/Sr₀.₅Ca₀.₅SnO₃ on SrTiO₃(001)", "family": "junctions of perovskite oxides", "design": {"substrate": "SrTiO3", "face": "001", "first": "KTa0.5Nb0.5O3", "second": "Sr0.5Ca0.5SnO3"}, "junction": "KTa₀.₅Nb₀.₅O₃/Sr₀.₅Ca₀.₅SnO₃ on SrTiO₃(001)", "structure": "perovskite", "substrate": "SrTiO₃", "face": "(001)", "method": {"program": "dft", "version": "0.2.0 for most permittivities and relaxations of superlattices", "settings": "PAW at 520 eV. Each layer is relaxed in r²SCAN as a strained bulk crystal. Its band edges are those of a dielectric-dependent hybrid, which is PBE0 with its share of exact exchange set once to the inverse of the layer's electronic permittivity in r²SCAN. r²SCAN adds the shifts from a finer k-mesh and from spin–orbit coupling. The potentials at the atoms of an r²SCAN superlattice line up the two layers, whose middles are held while the interfaces relax, and the barriers are the mean of its two interfaces'."}, "check_against_measurements": {"summary": "The barrier for holes was compared with five measured junctions (Schafranek et al., 2011; Treske et al., 2015; Baniecki et al., 2017; Kim et al., 2019; Hoffmann et al., 2026), which are too few for a verdict. Two of the five are photoemission values that their authors think 0.3 and 0.4 eV too small, and two more junctions were left out since laboratories disagree. Its mean error was 0.58 eV in a value, more than the measured values' mean size of 0.34 eV, and 0.43 eV in a change between two junctions, which beats predicting no change (0.73 eV) only through one of the five. Two barriers calculated as 1.1 eV were measured as 0.16 and 0.30 eV, and one calculated as −0.54 eV as 0.15 eV. HSE06, which hadn't been chosen beforehand, did better on the same five, with 0.37 eV in a value and 0.16 eV in a change. The barrier for electrons did worse than predicting no change, with a mean error of 1.2 eV on six junctions, whose values were derived from valence offsets and gaps, or from tunnelling fits that their authors call underestimates (Kim et al., 2017 and 2019; Cho et al., 2021). Alloys and the gaps are unchecked.", "properties": {"barrier for holes": {"bar": "missed, with too few cases, an error in a change of 0.43 eV, against a bar of 0.35 and 0.73 for predicting no change, and an error in a value of 0.58 eV, against a bar of 0.17", "least_change_taken_as_resolved": "0.75 eV"}}, "failed": {"barrier for electrons": "an error in a change of 0.83 eV, against a bar of 0.13 and 0.27 for predicting no change"}}, "warnings": "An alloy is one small ordered cell, the interfaces are undoped, and the atoms don't vibrate. Whether a layer could be grown, or would relax its strain, separate or take another structure, is untested. Each bulk layer keeps a centre of inversion, so a ferroelectric is calculated unpolarised. The superlattice's free planes can polarise. In five junctions with a titanate, barring their moves in the plane changed the r²SCAN line-up by up to 0.05 eV. Relaxed in the DFT code's r²SCAN, eleven alloys' lattice constants lay from 0.1% below to 0.8% above the interpolated ones, so an alloy's strains can be out by that much. Two B cations in equal amounts are in rock-salt order, whose gap may be far from a random alloy's. The layers share an AO plane at one interface and a BO₂ plane at the other, and the barriers are the mean of the two. Those planes leave no charge even where the cations' valences differ, so any electron gas is left out.", "definitions": "The barrier for electrons is the second layer's conduction edge less the first's, and that for holes is the first's valence edge less the second's. Of the four methods, the last is the result, and the only one that the check against measurements speaks of. The substrate only sets the lattice in the plane. Strain is positive under tension, against a lattice that in an alloy is interpolated linearly between calculated ones.", "barriers_from_the_first_layer_into_the_second_eV": {"r²SCAN": {"electrons": 0.952, "holes": 0.0}, "HSE06": {"electrons": 0.866, "holes": 0.112}, "dielectric-dependent hybrid": {"electrons": 1.023, "holes": 0.511}, "that hybrid with spin–orbit coupling": {"electrons": 1.107, "holes": 0.515}}, "calculated_alignment": "straddling (type I)", "layers": [{"material": "KTa₀.₅Nb₀.₅O₃", "is_an_ordered_model_of_an_alloy": true, "strains_along_the_cell_vectors_in_the_plane_percent": [-2.18, -2.18], "principal_strains_in_the_plane_percent": [-2.18, -2.18], "strain_along_the_growth_percent": 0.86, "mean_bonds_A": {"Ta–O": 1.972, "Nb–O": 1.974}, "mean_B_O_B_angles_degrees": {"in the plane": 179.9, "across the plane": 180.0}, "electronic_permittivity_r2scan": 5.23, "share_of_exact_exchange": 0.191, "orbitals_of_the_edges_r2scan": {"valence": {"O 2p": 0.999}, "conduction": {"Ta 5d": 0.428, "Nb 4d": 0.568}}, "gap_eV": {"r²SCAN": 2.3, "HSE06": 3.226, "dielectric-dependent hybrid": 3.461, "that hybrid with spin–orbit coupling": 3.378}, "structure_before_relaxing_A": {"symbols": ["O", "O", "O", "O", "O", "O", "O", "O", "O", "O", "O", "O", "Ta", "Nb", "Nb", "Ta", "K", "K", "K", "K"], "cell": [[5.524, 0.0, 0.0], [0.0, 5.524, 0.0], [0.0, 0.0, 8.092222]], "positions": [[1.2429, 1.5191, -0.202307], [4.0049, 1.2429, 0.202307], [1.5191, 4.2811, -0.202307], [4.2811, 4.0049, 0.202307], [0.276198, 0.0, 2.023055], [2.485802, 2.762, 2.023055], [1.2429, 1.5191, 4.248418], [4.0049, 1.2429, 3.843804], [1.5191, 4.2811, 4.248418], [4.2811, 4.0049, 3.843804], [-0.276198, 0.0, 6.069166], [3.038198, 2.762, 6.069166], [0.0, 0.0, 0.0], [2.762, 2.762, 0.0], [0.0, 0.0, 4.046111], [2.762, 2.762, 4.046111], [2.762, 0.0, 2.023055], [0.0, 2.762, 2.023055], [2.762, 0.0, 6.069166], [0.0, 2.762, 6.069166]]}, "structure_after_relaxing_A": {"symbols": ["O", "O", "O", "O", "O", "O", "O", "O", "O", "O", "O", "O", "Ta", "Nb", "Nb", "Ta", "K", "K", "K", "K"], "cell": [[5.524, 0.0, 0.0], [0.0, 5.524, 0.0], [0.000159, 0.0, 8.055068]], "positions": [[1.381514, 1.382633, 8.055112], [4.141329, 1.381298, -6.7e-05], [1.382831, 4.142702, 8.055135], [4.142646, 4.141367, -4.4e-05], [-2.8e-05, -3.6e-05, 2.007896], [2.762108, 2.761964, 2.019638], [1.379409, 1.380702, 4.027467], [4.143434, 1.379367, 4.027578], [1.380726, 4.144633, 4.02749], [4.144751, 4.143298, 4.027601], [5.524188, 3.6e-05, 6.047172], [2.762051, 2.762036, 6.03543], [0.0, -0.0, 0.0], [2.762, 2.762, 0.0], [8e-05, -0.0, 4.027534], [2.76208, 2.762, 4.027534], [2.762051, -1.1e-05, 2.01378], [2.8e-05, 2.761989, 2.013754], [2.762108, 1.1e-05, 6.041288], [0.000131, 2.762011, 6.041314]]}}, {"material": "Sr₀.₅Ca₀.₅SnO₃", "is_an_ordered_model_of_an_alloy": true, "strains_along_the_cell_vectors_in_the_plane_percent": [-2.37, -2.37], "principal_strains_in_the_plane_percent": [-2.37, -2.37], "strain_along_the_growth_percent": 2.28, "mean_bonds_A": {"Sn–O": 2.047}, "mean_B_O_B_angles_degrees": {"in the plane": 149.7, "across the plane": 155.8}, "electronic_permittivity_r2scan": 3.9, "share_of_exact_exchange": 0.256, "orbitals_of_the_edges_r2scan": {"valence": {"O 2p": 0.991}, "conduction": {"O 2s": 0.253, "O 2p": 0.2, "Sn 5s": 0.42, "Sr 5s": 0.06, "Ca 4s": 0.059}}, "gap_eV": {"r²SCAN": 3.253, "HSE06": 4.205, "dielectric-dependent hybrid": 4.995, "that hybrid with spin–orbit coupling": 4.999}, "structure_before_relaxing_A": {"symbols": ["O", "O", "O", "O", "O", "O", "O", "O", "O", "O", "O", "O", "Sn", "Sn", "Sn", "Sn", "Sr", "Ca", "Sr", "Ca"], "cell": [[5.524, 0.0, 0.0], [0.0, 5.524, 0.0], [0.0, 0.0, 8.116893]], "positions": [[1.2429, 1.5191, -0.202938], [4.0049, 1.2429, 0.202938], [1.5191, 4.2811, -0.202938], [4.2811, 4.0049, 0.202938], [0.276179, 0.0, 2.029223], [2.485821, 2.762, 2.029223], [1.2429, 1.5191, 4.261385], [4.0049, 1.2429, 3.855509], [1.5191, 4.2811, 4.261385], [4.2811, 4.0049, 3.855509], [-0.276179, 0.0, 6.08767], [3.038179, 2.762, 6.08767], [0.0, 0.0, 0.0], [2.762, 2.762, 0.0], [0.0, 0.0, 4.058447], [2.762, 2.762, 4.058447], [2.762, 0.0, 2.029223], [0.0, 2.762, 2.029223], [2.762, 0.0, 6.08767], [0.0, 2.762, 6.08767]]}, "structure_after_relaxing_A": {"symbols": ["O", "O", "O", "O", "O", "O", "O", "O", "O", "O", "O", "O", "Sn", "Sn", "Sn", "Sn", "Sr", "Ca", "Sr", "Ca"], "cell": [[5.524, 0.0, 0.0], [0.0, 5.524, 0.0], [0.0, 0.0, 8.183198]], "positions": [[1.078487, 1.681029, 7.777971], [3.851863, 1.094575, 0.235888], [1.672137, 4.429425, 7.94731], [4.445513, 3.842971, 0.405227], [0.345582, 0.229112, 2.045799], [2.300622, 2.757235, 2.045799], [1.078487, 1.681029, 4.496825], [3.851863, 1.094575, 3.855711], [1.672137, 4.429425, 4.327487], [4.445513, 3.842971, 3.686372], [5.178418, -0.229112, 6.137398], [3.223378, 2.766765, 6.137398], [0.0, 0.0, -0.0], [2.762, 2.762, -0.0], [0.0, 0.0, 4.091599], [2.762, 2.762, 4.091599], [2.805162, -0.191471, 2.045799], [-0.01867, 2.559614, 2.045799], [2.718838, 0.191471, 6.137398], [0.01867, 2.964386, 6.137398]]}}], "superlattice": {"thicknesses_A": {"KTa₀.₅Nb₀.₅O₃": 22.2, "Sr₀.₅Ca₀.₅SnO₃": 26.6}, "atoms_held": [1, 3, 6, 8, 11, 14, 17, 20, 23, 26, 29, 31, 34, 36, 39, 42, 45, 48, 51, 53, 56, 59, 63, 66, 70, 73, 76, 79, 82, 85, 89, 92, 95, 98, 102, 105, 108, 111, 115, 118], "structure_before_relaxing_A": {"symbols": ["O", "O", "O", "O", "O", "O", "O", "O", "O", "O", "O", "O", "O", "O", "O", "O", "O", "O", "O", "O", "O", "O", "O", "O", "O", "O", "O", "O", "O", "O", "O", "O", "O", "Ta", "Ta", "Ta", "Nb", "Nb", "Nb", "Nb", "Nb", "Ta", "Ta", "Ta", "K", "K", "K", "K", "K", "K", "K", "K", "K", "K", "K", "O", "O", "O", "O", "O", "O", "O", "O", "O", "O", "O", "O", "O", "O", "O", "O", "O", "O", "O", "O", "O", "O", "O", "O", "O", "O", "O", "O", "O", "O", "O", "O", "O", "O", "O", "O", "O", "O", "O", "Sn", "Sn", "Sn", "Sn", "Sn", "Sn", "Sn", "Sn", "Sn", "Sn", "Sn", "Sn", "Sn", "Sr", "Sr", "Sr", "Ca", "Ca", "Ca", "Sr", "Sr", "Sr", "Sr", "Ca", "Ca", "Ca"], "cell": [[5.524, 0.0, 0.0], [0.0, 5.524, 0.0], [0.000437, 0.0, 48.74683]], "positions": [[1.381355, 1.382633, 4.4e-05], [1.381514, 1.382633, 8.055112], [1.381673, 1.382633, 16.11018], [4.141488, 1.381298, 8.055001], [4.141647, 1.381298, 16.110069], [1.382672, 4.142702, 6.7e-05], [1.382831, 4.142702, 8.055135], [1.38299, 4.142702, 16.110203], [4.142805, 4.141367, 8.055024], [4.142964, 4.141367, 16.110092], [5.523972, 5.523964, 2.007896], [0.000131, 5.523964, 10.062964], [0.00029, 5.523964, 18.118032], [2.762108, 2.761964, 2.019638], [2.762267, 2.761964, 10.074706], [2.762426, 2.761964, 18.129774], [1.379409, 1.380702, 4.027467], [1.379568, 1.380702, 12.082535], [1.379727, 1.380702, 20.137603], [4.143434, 1.379367, 4.027578], [4.143593, 1.379367, 12.082646], [4.143752, 1.379367, 20.137714], [1.380726, 4.144633, 4.02749], [1.380885, 4.144633, 12.082558], [1.381044, 4.144633, 20.137626], [4.144751, 4.143298, 4.027601], [4.14491, 4.143298, 12.082669], [4.145069, 4.143298, 20.137737], [0.000188, 3.6e-05, 6.047172], [0.000347, 3.6e-05, 14.10224], [2.762051, 2.762036, 6.03543], [2.76221, 2.762036, 14.090498], [2.762369, 2.762036, 22.145566], [-0.0, 0.0, 0.0], [0.000159, 0.0, 8.055068], [0.000318, 0.0, 16.110136], [2.762159, 2.762, 8.055068], [2.762318, 2.762, 16.110136], [8e-05, 0.0, 4.027534], [0.000239, 0.0, 12.082602], [0.000398, 0.0, 20.13767], [2.76208, 2.762, 4.027534], [2.762239, 2.762, 12.082602], [2.762398, 2.762, 20.13767], [2.762051, 5.523989, 2.01378], [2.76221, 5.523989, 10.068848], [2.762369, 5.523989, 18.123916], [2.8e-05, 2.761989, 2.013754], [0.000187, 2.761989, 10.068822], [0.000346, 2.761989, 18.12389], [2.762108, 1.1e-05, 6.041288], [2.762267, 1.1e-05, 14.096356], [0.000131, 2.762011, 6.041314], [0.00029, 2.762011, 14.096382], [0.000449, 2.762011, 22.15145], [1.078924, 1.681029, 23.79201], [1.078924, 1.681029, 31.975208], [1.078924, 1.681029, 40.158406], [3.8523, 1.094575, 24.433125], [3.8523, 1.094575, 32.616323], [3.8523, 1.094575, 40.799521], [3.851863, 1.094575, 0.235888], [1.672574, 4.429425, 23.961349], [1.672574, 4.429425, 32.144547], [1.672574, 4.429425, 40.327745], [4.44595, 3.842971, 24.602464], [4.44595, 3.842971, 32.785662], [4.44595, 3.842971, 40.96886], [4.445513, 3.842971, 0.405227], [0.346019, 0.229112, 26.243036], [0.346019, 0.229112, 34.426234], [0.346019, 0.229112, 42.609432], [2.301059, 2.757235, 26.243036], [2.301059, 2.757235, 34.426234], [2.301059, 2.757235, 42.609432], [1.078924, 1.681029, 28.694062], [1.078924, 1.681029, 36.87726], [1.078924, 1.681029, 45.060458], [3.8523, 1.094575, 28.052948], [3.8523, 1.094575, 36.236146], [3.8523, 1.094575, 44.419344], [1.672574, 4.429425, 28.524724], [1.672574, 4.429425, 36.707922], [1.672574, 4.429425, 44.89112], [4.44595, 3.842971, 27.883609], [4.44595, 3.842971, 36.066807], [4.44595, 3.842971, 44.250005], [5.178855, 5.294888, 22.151437], [5.178855, 5.294888, 30.334635], [5.178855, 5.294888, 38.517833], [5.178855, 5.294888, 46.701031], [3.223815, 2.766765, 30.334635], [3.223815, 2.766765, 38.517833], [3.223815, 2.766765, 46.701031], [0.000437, 0.0, 24.197237], [0.000437, 0.0, 32.380435], [0.000437, 0.0, 40.563633], [2.762437, 2.762, 24.197237], [2.762437, 2.762, 32.380435], [2.762437, 2.762, 40.563633], [2.762, 2.762, 0.0], [0.000437, 0.0, 28.288836], [0.000437, 0.0, 36.472034], [0.000437, 0.0, 44.655232], [2.762437, 2.762, 28.288836], [2.762437, 2.762, 36.472034], [2.762437, 2.762, 44.655232], [2.805599, 5.332529, 26.243036], [2.805599, 5.332529, 34.426234], [2.805599, 5.332529, 42.609432], [5.505767, 2.559614, 26.243036], [5.505767, 2.559614, 34.426234], [5.505767, 2.559614, 42.609432], [2.719275, 0.191471, 22.151437], [2.719275, 0.191471, 30.334635], [2.719275, 0.191471, 38.517833], [2.719275, 0.191471, 46.701031], [0.019107, 2.964386, 30.334635], [0.019107, 2.964386, 38.517833], [0.019107, 2.964386, 46.701031]]}, "structure_after_relaxing_A": {"symbols": ["O", "O", "O", "O", "O", "O", "O", "O", "O", "O", "O", "O", "O", "O", "O", "O", "O", "O", "O", "O", "O", "O", "O", "O", "O", "O", "O", "O", "O", "O", "O", "O", "O", "Ta", "Ta", "Ta", "Nb", "Nb", "Nb", "Nb", "Nb", "Ta", "Ta", "Ta", "K", "K", "K", "K", "K", "K", "K", "K", "K", "K", "K", "O", "O", "O", "O", "O", "O", "O", "O", "O", "O", "O", "O", "O", "O", "O", "O", "O", "O", "O", "O", "O", "O", "O", "O", "O", "O", "O", "O", "O", "O", "O", "O", "O", "O", "O", "O", "O", "O", "O", "Sn", "Sn", "Sn", "Sn", "Sn", "Sn", "Sn", "Sn", "Sn", "Sn", "Sn", "Sn", "Sn", "Sr", "Sr", "Sr", "Ca", "Ca", "Ca", "Sr", "Sr", "Sr", "Sr", "Ca", "Ca", "Ca"], "cell": [[5.524, 0.0, 0.0], [0.0, 5.524, 0.0], [0.000437, 0.0, 48.74683]], "positions": [[1.14952, 1.570913, -0.343691], [1.381514, 1.382633, 8.055112], [1.374698, 1.389825, 16.090432], [4.141488, 1.381298, 8.055001], [4.136877, 1.385126, 16.110543], [1.554851, 4.365302, -0.194975], [1.382831, 4.142702, 8.055135], [1.380281, 4.148521, 16.097357], [4.142805, 4.141367, 8.055024], [4.139551, 4.144933, 16.118696], [5.614411, 5.557463, 1.984232], [0.000131, 5.523964, 10.062964], [0.025574, 5.541013, 18.106823], [2.689042, 2.736307, 2.060577], [2.762267, 2.761964, 10.074706], [2.722115, 2.754244, 18.116797], [1.38873, 1.363497, 4.077854], [1.379568, 1.380702, 12.082535], [1.456849, 1.30785, 20.218492], [4.157737, 1.376036, 4.021686], [4.143593, 1.379367, 12.082646], [4.18212, 1.434433, 20.086649], [1.374022, 4.135294, 4.059248], [1.380885, 4.144633, 12.082558], [1.336197, 4.115784, 20.158833], [4.147703, 4.147694, 4.001729], [4.14491, 4.143298, 12.082669], [4.065634, 4.222373, 20.064222], [-0.010549, -0.006639, 6.049568], [0.000347, 3.6e-05, 14.10224], [2.775722, 2.763732, 6.044281], [2.76221, 2.762036, 14.090498], [2.870141, 2.795519, 22.084234], [-0.026847, 0.001334, 0.01577], [0.000159, 0.0, 8.055068], [-0.002173, 0.005383, 16.102541], [2.762159, 2.762, 8.055068], [2.755362, 2.765568, 16.099757], [0.014206, -0.004283, 4.052571], [0.000239, 0.0, 12.082602], [-0.023208, 0.020273, 20.129797], [2.765274, 2.753341, 4.011125], [2.762239, 2.762, 12.082602], [2.75448, 2.789879, 20.124598], [2.776942, 5.49484, 2.043711], [2.76221, 5.523989, 10.068848], [2.754066, 5.537119, 18.090587], [0.002952, 2.74404, 2.041864], [0.000187, 2.761989, 10.068822], [-0.009543, 2.776254, 18.102734], [2.766755, -0.003914, 6.047049], [2.762267, 1.1e-05, 14.096356], [0.002105, 2.759194, 6.04687], [0.00029, 2.762011, 14.096382], [-0.005963, 2.794317, 22.165217], [1.126597, 1.615336, 24.049922], [1.078924, 1.681029, 31.975208], [1.075942, 1.687024, 40.159151], [3.856343, 1.054207, 24.267782], [3.8523, 1.094575, 32.616323], [3.845923, 1.09442, 40.786546], [3.957628, 1.151193, 0.003925], [1.711674, 4.431815, 24.052296], [1.672574, 4.429425, 32.144547], [1.671633, 4.434163, 40.339388], [4.429163, 3.837846, 24.579194], [4.44595, 3.842971, 32.785662], [4.4437, 3.847869, 40.973462], [4.395133, 3.945029, 0.056941], [0.282236, 0.202201, 26.275583], [0.346019, 0.229112, 34.426234], [0.324549, 0.244233, 42.604122], [2.381258, 2.730513, 26.276159], [2.301059, 2.757235, 34.426234], [2.311908, 2.74195, 42.603159], [1.086977, 1.680395, 28.687667], [1.078924, 1.681029, 36.87726], [1.04527, 1.703517, 45.04674], [3.842536, 1.066513, 28.108319], [3.8523, 1.094575, 36.236146], [3.826231, 1.075356, 44.469204], [1.691892, 4.431258, 28.510357], [1.672574, 4.429425, 36.707922], [1.680299, 4.452376, 44.832001], [4.482521, 3.812381, 27.920081], [4.44595, 3.842971, 36.066807], [4.445318, 3.835462, 44.281526], [5.382913, 5.475433, 22.08659], [5.188539, 5.287409, 30.34678], [5.178855, 5.294888, 38.517833], [5.281358, 5.343909, 46.71297], [3.22626, 2.771535, 30.34933], [3.223815, 2.766765, 38.517833], [3.134, 2.80653, 46.678323], [0.024301, -0.03529, 24.229227], [0.000437, 0.0, 32.380435], [-0.003464, 0.006284, 40.558126], [2.759012, 2.73537, 24.228255], [2.762437, 2.762, 32.380435], [2.763763, 2.765033, 40.557158], [2.762899, 2.773755, -0.007272], [0.003194, -0.008104, 28.311586], [0.000437, 0.0, 36.472034], [-0.000331, 0.004197, 44.644338], [2.787078, 2.760338, 28.311456], [2.762437, 2.762, 36.472034], [2.740114, 2.75767, 44.644563], [2.811845, 5.368063, 26.241236], [2.805599, 5.332529, 34.426234], [2.803524, 5.341508, 42.606072], [5.574259, 2.56922, 26.247149], [5.505767, 2.559614, 34.426234], [5.512496, 2.578306, 42.612422], [2.740615, 0.066825, 22.172577], [2.72226, 0.187113, 30.338686], [2.719275, 0.191471, 38.517833], [2.72779, 0.132887, 46.69555], [0.022266, 2.957182, 30.328877], [0.019107, 2.964386, 38.517833], [-0.037848, 2.930888, 46.733552]]}}, "run_times": ["r²SCAN relaxation of a strained layer in the DFT code, 4 runs (20 atoms): 36 to 69 s each on 16 vCPUs (AMD EPYC, Intel Xeon).", "r²SCAN bands and permittivity of a strained layer in the DFT code (20 atoms): 442 s on 16 vCPUs (AMD EPYC).", "r²SCAN, HSE06, dielectric-dependent hybrid and spin–orbit levels of a strained layer in the DFT code, 2 runs (20 atoms): 114 to 186 s each on 16 vCPUs (AMD EPYC).", "r²SCAN bands and permittivity of a strained layer in the DFT code (20 atoms): 127 s on 16 vCPUs (AMD EPYC).", "r²SCAN relaxation of the superlattice (120 atoms): 291 s on 16 vCPUs (AMD EPYC)."]}